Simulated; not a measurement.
{"formula": "TiRh3Zn2", "space_group": "Cmmm", "property": "plasma frequency and Fermi velocity", "method": {"name": "r²SCAN", "program": "The DFT code and BoltzTraP2 26.3.1", "known_error": "In our tests on 28 metals, its plasma frequencies missed the measured ones by 13% in the median and were mostly too high, most of all in the magnets Fe and FeSn, at 1.7 and 2.6 times the measured."}, "notes": ["BoltzTraP2 interpolated the bands from 516 irreducible k-points. The sums over the Fermi surface are at 300 K, without spin–orbit coupling. The plasma frequency is Drude's, unscreened. All electrons are taken to have one mean free path λ, which isn't calculated. Correlations that make electrons heavier are left out."], "structure": {"cell": {"a": 4.269, "b": 12.802, "c": 5.994}, "sites": [["Ti", "4i", 0, 0.1609, 0], ["Rh", "4k", 0, 0, 0.254], ["Rh", "8n", 0, 0.3316, 0.2483], ["Zn", "2b", 0.5, 0, 0], ["Zn", "2c", 0.5, 0, 0.5], ["Zn", "4j", 0, 0.1678, 0.5]], "relaxed_in": "r²SCAN", "starting_structure": "a calculated one from the Alexandria database"}, "values": {"plasma_frequency_eV": 3.59, "rms_fermi_velocity_1e5_m_per_s": 5.04, "resistivity_times_mean_free_path_1e-16_ohm_m2": 20.4, "lowest_plasma_frequency_eV": 3.21, "highest_plasma_frequency_eV": 4.01, "resistivity_times_mean_free_path_along_best_axis_1e-16_ohm_m2": 17.3, "resistivity_times_mean_free_path_along_worst_axis_1e-16_ohm_m2": 23.5}, "ground_state": {"method": "r²SCAN", "program": "dft", "energy_above_hull_meV_per_atom": 0, "magnetic_order": "none"}, "notes_on_the_results": {"notes": ["The plasma frequency is 4.01 eV along a, 3.51 along b and 3.21 along c, with a root mean square of 3.59. On their own k-mesh, these sums have 0.27 states per eV and atom at the Fermi level.", "The resistivity times λ is 17.3 × 10⁻¹⁶ Ω m² along a, 21.3 along b and 23.5 along c, with a harmonic mean of 20.4."]}, "run_times": {"this_property": ["r²SCAN single point with band energies, 5 runs (12 atoms, 270 k-points): from 7 s (bands at 216 k-points) to 18 s (bands at 320 k-points) on 16 vCPUs, summing to 63 s.", "BoltzTraP2, band interpolation and Boltzmann transport, 3 runs (12 atoms): from 5 s (5 bands, 88 irreducible k-points) to 6 s (6 bands, 516 irreducible k-points) on 4 vCPUs (Intel Xeon), summing to 17 s.", "Together these used 18 vCPU-minutes."]}}